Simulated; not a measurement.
{"series": "Capture at the (-2/-3) level of Ca_Al in wurtzite AlN, alone and with a neighbouring defect", "what_changes": "the neighbour", "about": "These values are gathered from the members' own records, and the series may have further members that aren't given here. A pair of members is compared in the methods that have both. The methods disagree on it if two put it in opposite orders, each by more than any stated margin, and it's otherwise too close to tell if one is within that margin. Signs are counted likewise. A percentage is null where the mean size is within the margin. Agreement between methods doesn't show that they're right.", "quantities": [{"quantity": "the level above the valence band, in eV", "methods_and_checks": ["DFT, in supercells of 120 to 224 sites, with the screened hybrid HSE06, r²SCAN with 1/ε∞ of exact exchange (DD-r²SCAN), the middle-range hybrid HISS and plain r²SCAN. Each has its own band edges and its own curves, along the line between the two charges' minima. A small v is a vacancy. HSE06's levels passed their lab check, missing 55 measured ones, mostly in Si, Ge and GaN, by 0.13 eV on average (10% of the gap), while HISS's and r²SCAN's failed it. HSE06's differences within a host missed by 0.14 eV, nearly their own mean size, its only three in oxides were about 0.4 eV too shallow, and no gate oxide or silicon nitride was checked."], "members": [{"member": "Ca_Al–v_Al", "note": "Its own record has further notes.", "HSE06": 2.62, "DD-r²SCAN": 3.18, "HISS": 3.13, "r²SCAN": 2.14}, {"member": "Ca_Al–Li_Al", "note": "Its own record has further notes.", "HSE06": 2.58, "DD-r²SCAN": 3.15, "HISS": 3.08, "r²SCAN": 2.12}], "agreement": {"margin": 0.03, "all methods": {"on_each_member's_sign": {"agree": 2, "disagree": 0}, "on_each_pair's_order": {"agree": 0, "disagree": 0, "too_close_to_tell": 1}}, "DD-r²SCAN against HSE06": {"on_each_member's_sign": {"agree": 2, "disagree": 0}, "on_each_pair's_order": {"agree": 0, "disagree": 0, "too_close_to_tell": 1}, "mean_difference": 0.565, "mean_absolute_difference_as_percent_of_the_mean_size": 21.7, "mean_absolute_difference_in_changes_between_members_as_percent_of_their_mean_size": 25.0}, "HISS against HSE06": {"on_each_member's_sign": {"agree": 2, "disagree": 0}, "on_each_pair's_order": {"agree": 1, "disagree": 0}, "mean_difference": 0.505, "mean_absolute_difference_as_percent_of_the_mean_size": 19.4, "mean_absolute_difference_in_changes_between_members_as_percent_of_their_mean_size": 25.0}, "r²SCAN against HSE06": {"on_each_member's_sign": {"agree": 2, "disagree": 0}, "on_each_pair's_order": {"agree": 0, "disagree": 0, "too_close_to_tell": 1}, "mean_difference": -0.47, "mean_absolute_difference_as_percent_of_the_mean_size": 18.1, "mean_absolute_difference_in_changes_between_members_as_percent_of_their_mean_size": 50.0}}}, {"quantity": "the mean of the two charges' relaxation energies, in eV", "methods_and_checks": ["DFT, in supercells of 120 to 224 sites, with the screened hybrid HSE06, r²SCAN with 1/ε∞ of exact exchange (DD-r²SCAN), the middle-range hybrid HISS and plain r²SCAN. Each has its own band edges and its own curves, along the line between the two charges' minima. A small v is a vacancy. These missed their lab check: 20 in HSE06, mostly in GaN, were too large by 0.17 eV on average (53% of their mean), as an offset and not a factor, though changes within a host were good to 28%."], "members": [{"member": "Ca_Al–v_Al", "note": "Its own record has further notes.", "HSE06": 0.71, "DD-r²SCAN": 0.81, "HISS": 0.89, "r²SCAN": 0.54}, {"member": "Ca_Al–Li_Al", "note": "Its own record has further notes.", "HSE06": 0.84, "DD-r²SCAN": 0.96, "HISS": 1.04, "r²SCAN": 0.7}], "agreement": {"margin": 0.03, "all methods": {"on_each_member's_sign": {"agree": 2, "disagree": 0}, "on_each_pair's_order": {"agree": 1, "disagree": 0}}, "DD-r²SCAN against HSE06": {"on_each_member's_sign": {"agree": 2, "disagree": 0}, "on_each_pair's_order": {"agree": 1, "disagree": 0}, "mean_difference": 0.11, "mean_absolute_difference_as_percent_of_the_mean_size": 14.2, "mean_absolute_difference_in_changes_between_members_as_percent_of_their_mean_size": 15.4}, "HISS against HSE06": {"on_each_member's_sign": {"agree": 2, "disagree": 0}, "on_each_pair's_order": {"agree": 1, "disagree": 0}, "mean_difference": 0.19, "mean_absolute_difference_as_percent_of_the_mean_size": 24.5, "mean_absolute_difference_in_changes_between_members_as_percent_of_their_mean_size": 15.4}, "r²SCAN against HSE06": {"on_each_member's_sign": {"agree": 2, "disagree": 0}, "on_each_pair's_order": {"agree": 1, "disagree": 0}, "mean_difference": -0.155, "mean_absolute_difference_as_percent_of_the_mean_size": 20.0, "mean_absolute_difference_in_changes_between_members_as_percent_of_their_mean_size": 23.1}}}, {"quantity": "the classical barrier to capturing a hole, in eV, where the level is in the gap and the curves give one under 2.5", "methods_and_checks": ["DFT, in supercells of 120 to 224 sites, with the screened hybrid HSE06, r²SCAN with 1/ε∞ of exact exchange (DD-r²SCAN), the middle-range hybrid HISS and plain r²SCAN. Each has its own band edges and its own curves, along the line between the two charges' minima. A small v is a vacancy. These missed their lab check: half of 16 in HSE06 were 0.12 to 2.3 eV where the measured activation energy is under 0.09, so a high one doesn't show that the real capture is slow."], "members": [{"member": "Ca_Al–v_Al", "note": "Its own record has further notes. HSE06's, DD-r²SCAN's and HISS's rest on an extended curve."}, {"member": "Ca_Al–Li_Al", "note": "Its own record has further notes. HSE06's is 1.1 to 2.2, by where the extension begins. DD-r²SCAN's and HISS's rest on an extended curve. In HSE06 the range of the hole's barrier includes an extension from a point at which two orbitals seem to mix, which tends to be too high."}]}]}